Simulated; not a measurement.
{"material": "amorphous Si₀.₈Mg₀.₂O₁.₈ on SiGe", "family": "amorphous insulators on silicon, germanium and other cubic channels", "design": {"channel": "SiGe", "host": "Si", "guest": "Mg", "share": 0.2, "nitrogen": 0}, "what": "one cell of amorphous Si₀.₈Mg₀.₂O₁.₈", "formula": "Mg8O72Si32", "method": "Quenched from the melt with the learned potential PET-MAD, which also gave the vibrations, and relaxed with its cell in r²SCAN (our DFT code). The gap with vibrations is from one snapshot, so its difference from the gap at rest is noisy. A gap is at Γ. It passes over one filled level for every 20 anions, and up to as many empty ones that are spread over fewer than ten atoms. The optical permittivity is from r²SCAN in VASP.", "check_against_measurements": {"summary": "This method failed its check, against internal photoemission from one group on 12 channels and photoemission from seven groups on silicon. Between channels, a change in the insulator's conduction edge over the channel's valence edge was 0.68 eV off (root mean square), where 0.5 was allowed and predicting no change gives 0.70. A change of insulator was 0.69 eV off for electrons, against 0.64, and 0.87 for holes, against 0.92. Without silica, both were about twice as far off as predicting no change. Against internal photoemission, the conduction edges of insulators other than silica lay 0.5 eV too low on silicon, on average, and 0.5 eV too high on germanium. Barriers for holes were 0.7 eV too high on average, and Al₂O₃'s and HfO₂'s on silicon 0.9 to 2.3 eV too high. Nine of the alloy channels weren't compared, SiGe among them. The channel's gap, which the barrier for electrons subtracts, is unchecked, as are the density, the permittivity and the bonds.", "properties": {}}, "caveats": ["By our own rule, a cell is partly crystallised if its cations' strongest Bragg peak is over half a perfect crystal's. Glassy ones have 0.15 to 0.4 of it, and some lie between.", "The hybrid's gaps of these glasses can miss those of real films by about 2 eV either way. Silica's is 9.9 eV against a measured 8.9 (Afanas'ev and Stesmans, 2000)."], "quench_ps": 13.8, "partly_crystallised": false, "density_g_cm3": 2.34, "optical_permittivity_zz": 2.228, "gap_ev": {"r2scan": 4.915, "hse06": 6.013, "dielectric_dependent_pbe0": 8.778, "dielectric_dependent_pbe0_with_vibrations": 8.824}, "cations": {"Mg": {"anions_around": 4.5, "median_bond_angstrom": 2.023}, "Si": {"anions_around": 4.0, "median_bond_angstrom": 1.619}}, "largest_force_left_ev_angstrom": 0.023, "structure_from_learned_potential": {"lattice_angstrom": [[11.69, 0.0, 0.0], [0.0, 11.69, 0.0], [0.0, 0.0, 11.69]], "sites_fractional": [["O", 0.8019, 0.7179, 0.634], ["Si", 0.4927, 0.1653, 0.1238], ["Si", 0.8357, 0.837, 0.7051], ["Mg", 0.0975, 0.1423, 0.3028], ["Si", 0.7697, 0.0464, 0.586], ["O", 0.2451, 0.1618, 0.2328], ["O", 0.0235, 0.2504, 0.1845], ["O", 0.7296, 0.0893, 0.0326], ["Si", 0.0599, 0.6689, 0.0717], ["O", 0.0586, 0.4914, 0.3874], ["O", 0.4886, 0.9937, 0.6866], ["Si", 0.0806, 0.9147, 0.3084], ["Si", 0.4417, 0.6047, 0.3213], ["O", 0.069, 0.6815, 0.6833], ["O", 0.4272, 0.0445, 0.1173], ["O", 0.1378, 0.7848, 0.312], ["O", 0.317, 0.8709, 0.2145], ["O", 0.6556, 0.7027, 0.0969], ["O", 0.2773, 0.2666, 0.7268], ["Mg", 0.4759, 0.8881, 0.1653], ["Si", 0.2132, 0.9749, 0.5261], ["Si", 0.378, 0.6716, 0.7222], ["Mg", 0.2973, 0.7793, 0.9684], ["Si", 0.2865, 0.2864, 0.195], ["O", 0.8657, 0.8627, 0.0607], ["O", 0.4925, 0.2137, 0.7285], ["Si", 0.1761, 0.1747, 0.708], ["O", 0.1963, 0.7065, 0.1041], ["O", 0.8839, 0.3607, 0.3489], ["Si", 0.0948, 0.2525, 0.0593], ["O", 0.3351, 0.5919, 0.6162], ["Si", 0.5339, 0.6471, 0.0808], ["O", 0.9569, 0.8785, 0.6511], ["O", 0.4349, 0.4069, 0.8276], ["O", 0.9864, 0.6652, 0.1835], ["O", 0.9466, 0.8994, 0.3414], ["Si", 0.7316, 0.1233, 0.1669], ["O", 0.7472, 0.9363, 0.6721], ["Si", 0.0456, 0.7839, 0.6034], ["O", 0.1188, 0.1248, 0.0176], ["Si", 0.131, 0.0187, 0.9253], ["O", 0.8495, 0.4774, 0.9311], ["Si", 0.9321, 0.8501, 0.9461], ["Si", 0.5299, 0.508, 0.8505], ["O", 0.849, 0.8129, 0.839], ["O", 0.8549, 0.3565, 0.7464], ["O", 0.2832, 0.6812, 0.8253], ["O", 0.2479, 0.3863, 0.286], ["Si", 0.8333, 0.6918, 0.5022], ["Si", 0.9038, 0.321, 0.2172], ["O", 0.6023, 0.1459, 0.2091], ["O", 0.1585, 0.8556, 0.5685], ["O", 0.2283, 0.936, 0.9772], ["O", 0.1708, 0.0842, 0.8101], ["O", 0.5196, 0.6971, 0.3866], ["Si", 0.933, 0.449, 0.4426], ["O", 0.0988, 0.9868, 0.1972], ["O", 0.4267, 0.5046, 0.4158], ["O", 0.739, 0.7501, 0.4191], ["O", 0.4092, 0.793, 0.664], ["O", 0.061, 0.4574, 0.7667], ["O", 0.9562, 0.3829, 0.5605], ["O", 0.2139, 0.3196, 0.0787], ["O", 0.1489, 0.9956, 0.4038], ["O", 0.7919, 0.0189, 0.2347], ["O", 0.5588, 0.875, 0.503], ["O", 0.6105, 0.8651, 0.2705], ["Si", 0.1663, 0.3888, 0.3979], ["Si", 0.7713, 0.3953, 0.8494], ["Si", 0.6604, 0.1661, 0.9386], ["O", 0.3486, 0.954, 0.5157], ["O", 0.6571, 0.4639, 0.8127], ["O", 0.9711, 0.7307, 0.4858], ["O", 0.4406, 0.7516, 0.0569], ["O", 0.0083, 0.9601, 0.9047], ["O", 0.0613, 0.5435, 0.0041], ["Mg", 0.0284, 0.6576, 0.3395], ["Si", 0.6083, 0.803, 0.394], ["Si", 0.8634, 0.0125, 0.3551], ["Si", 0.4066, 0.3186, 0.7241], ["O", 0.1861, 0.0939, 0.5935], ["O", 0.3114, 0.6539, 0.2985], ["O", 0.493, 0.5749, 0.1978], ["O", 0.1068, 0.2687, 0.4191], ["O", 0.9441, 0.1208, 0.3725], ["O", 0.6417, 0.0889, 0.827], ["O", 0.4963, 0.6163, 0.7702], ["O", 0.8792, 0.1189, 0.6092], ["O", 0.7719, 0.9922, 0.4555], ["O", 0.9133, 0.4351, 0.1403], ["Si", 0.5697, 0.1026, 0.7092], ["Mg", 0.2573, 0.0161, 0.1374], ["Mg", 0.1232, 0.6016, 0.8092], ["Si", 0.2503, 0.7545, 0.2283], ["O", 0.85, 0.5591, 0.4566], ["O", 0.4288, 0.386, 0.6051], ["O", 0.0574, 0.246, 0.6865], ["O", 0.6522, 0.1204, 0.6007], ["O", 0.7991, 0.2419, 0.1832], ["O", 0.2344, 0.4336, 0.507], ["Si", 0.986, 0.3692, 0.7015], ["Mg", 0.9876, 0.1977, 0.5212], ["O", 0.0131, 0.3241, 0.9741], ["O", 0.5261, 0.548, 0.9817], ["Mg", 0.7438, 0.8241, 0.1566], ["Si", 0.4543, 0.9007, 0.5908], ["Si", 0.3603, 0.4828, 0.5354], ["Si", 0.9585, 0.448, 0.0088], ["O", 0.4213, 0.2768, 0.1689], ["O", 0.5403, 0.2018, 0.9977], ["O", 0.7334, 0.2806, 0.9158], ["O", 0.0318, 0.7473, 0.9597]]}, "structure_after_r2scan": {"lattice_angstrom": [[11.589, 0.145, -0.005], [0.145, 11.69, -0.216], [-0.005, -0.216, 11.767]], "sites_fractional": [["O", 0.8008, 0.7187, 0.6358], ["Si", 0.4914, 0.1598, 0.1202], ["Si", 0.8377, 0.8363, 0.7089], ["Mg", 0.096, 0.1452, 0.3014], ["Si", 0.7787, 0.0481, 0.5874], ["O", 0.2419, 0.1622, 0.2282], ["O", 0.0186, 0.2534, 0.186], ["O", 0.7387, 0.0922, 0.0313], ["Si", 0.0528, 0.6714, 0.0728], ["O", 0.0538, 0.4926, 0.3878], ["O", 0.4905, 0.0032, 0.6837], ["Si", 0.0815, 0.9162, 0.3054], ["Si", 0.4434, 0.6009, 0.3202], ["O", 0.0934, 0.6678, 0.652], ["O", 0.4264, 0.0395, 0.1128], ["O", 0.1384, 0.7849, 0.3102], ["O", 0.3172, 0.8673, 0.2115], ["O", 0.6619, 0.6847, 0.0998], ["O", 0.2816, 0.2573, 0.7276], ["Mg", 0.479, 0.885, 0.1645], ["Si", 0.2105, 0.9756, 0.5222], ["Si", 0.3861, 0.6787, 0.7221], ["Mg", 0.2998, 0.7771, 0.9707], ["Si", 0.2828, 0.2853, 0.1928], ["O", 0.8583, 0.8656, 0.0618], ["O", 0.5034, 0.2236, 0.7356], ["Si", 0.1746, 0.1723, 0.7122], ["O", 0.1921, 0.7044, 0.1035], ["O", 0.8813, 0.3607, 0.3538], ["Si", 0.0882, 0.2535, 0.0605], ["O", 0.3522, 0.5933, 0.6163], ["Si", 0.5369, 0.6369, 0.0835], ["O", 0.9666, 0.8644, 0.6672], ["O", 0.4238, 0.4201, 0.8158], ["O", 0.9756, 0.6801, 0.1837], ["O", 0.9482, 0.9022, 0.3415], ["Si", 0.7332, 0.1242, 0.1663], ["O", 0.7555, 0.9388, 0.6685], ["Si", 0.0509, 0.7782, 0.595], ["O", 0.1129, 0.1244, 0.0176], ["Si", 0.1276, 0.017, 0.9243], ["O", 0.8382, 0.4777, 0.9382], ["Si", 0.927, 0.8514, 0.9483], ["Si", 0.5265, 0.5102, 0.8482], ["O", 0.8417, 0.8154, 0.8421], ["O", 0.8549, 0.3573, 0.749], ["O", 0.2854, 0.689, 0.8204], ["O", 0.2459, 0.3872, 0.2862], ["Si", 0.8303, 0.6924, 0.5039], ["Si", 0.8966, 0.3248, 0.2205], ["O", 0.6006, 0.1404, 0.2055], ["O", 0.1543, 0.8579, 0.5567], ["O", 0.2273, 0.9343, 0.9745], ["O", 0.1663, 0.0813, 0.8102], ["O", 0.5177, 0.698, 0.3844], ["Si", 0.9318, 0.449, 0.4479], ["O", 0.097, 0.9853, 0.1952], ["O", 0.432, 0.5031, 0.4139], ["O", 0.7385, 0.7488, 0.4183], ["O", 0.4157, 0.7992, 0.6665], ["O", 0.0555, 0.4678, 0.7715], ["O", 0.9585, 0.3862, 0.5645], ["O", 0.2083, 0.3186, 0.079], ["O", 0.1537, 0.9983, 0.3983], ["O", 0.7949, 0.025, 0.2366], ["O", 0.5599, 0.8766, 0.5026], ["O", 0.6135, 0.8598, 0.2699], ["Si", 0.1656, 0.3924, 0.3987], ["Si", 0.7674, 0.3932, 0.8512], ["Si", 0.6647, 0.1642, 0.9393], ["O", 0.3475, 0.9541, 0.5184], ["O", 0.6518, 0.458, 0.808], ["O", 0.9658, 0.7334, 0.4821], ["O", 0.4438, 0.744, 0.0607], ["O", 0.0044, 0.9579, 0.9074], ["O", 0.051, 0.5412, 0.0166], ["Mg", 0.0264, 0.6594, 0.3356], ["Si", 0.6074, 0.8019, 0.3921], ["Si", 0.8646, 0.0179, 0.356], ["Si", 0.4057, 0.3193, 0.7194], ["O", 0.1772, 0.0937, 0.5935], ["O", 0.3123, 0.651, 0.2947], ["O", 0.497, 0.5669, 0.198], ["O", 0.1111, 0.2724, 0.4218], ["O", 0.9461, 0.1246, 0.376], ["O", 0.647, 0.0842, 0.8274], ["O", 0.5028, 0.6262, 0.7789], ["O", 0.8928, 0.1131, 0.6107], ["O", 0.7735, 0.9973, 0.4552], ["O", 0.9022, 0.4386, 0.1475], ["Si", 0.5761, 0.107, 0.7114], ["Mg", 0.2559, 0.0134, 0.1355], ["Mg", 0.1325, 0.6077, 0.7912], ["Si", 0.2511, 0.7519, 0.2261], ["O", 0.8446, 0.5577, 0.4647], ["O", 0.4229, 0.3755, 0.5964], ["O", 0.0593, 0.252, 0.693], ["O", 0.6613, 0.126, 0.6069], ["O", 0.7914, 0.2468, 0.1867], ["O", 0.2339, 0.4477, 0.5039], ["Si", 0.9854, 0.3753, 0.7052], ["Mg", 0.9964, 0.1972, 0.525], ["O", 0.0041, 0.3246, 0.9781], ["O", 0.5232, 0.5388, 0.982], ["Mg", 0.7536, 0.8019, 0.1616], ["Si", 0.4559, 0.9045, 0.592], ["Si", 0.3649, 0.4822, 0.5321], ["Si", 0.9477, 0.4498, 0.0168], ["O", 0.4184, 0.2734, 0.1661], ["O", 0.5407, 0.1955, 0.9972], ["O", 0.732, 0.2793, 0.9141], ["O", 0.0268, 0.7449, 0.9595]]}, "run_times": ["r²SCAN and HSE06 on the channel's crystal in our DFT code (8 atoms): 40 s on 16 vCPUs (AMD EPYC).", "melt, quench and vibrations of the glass with PET-MAD, 6 runs (112 atoms): 4,597 to 8,632 s each on 4 vCPUs (AMD EPYC).", "r²SCAN relaxation of the glass in our DFT code, 6 runs (112 atoms): 106 to 1,488 s each on 16 vCPUs (AMD EPYC, Intel Xeon).", "levels of the glass in our DFT code, once with HSE06 and twice with dielectric-dependent PBE0, 6 runs (112 atoms): 199 to 477 s each on 16 vCPUs (AMD EPYC, Intel Xeon).", "melt and quench of the insulator on the channel with PET-MAD, 10 runs (244 atoms): 1,240 to 1,732 s each on 16 vCPUs (AMD EPYC).", "r²SCAN relaxation of the stack in our DFT code, 10 runs (244 atoms): 248 to 652 s each on 16 vCPUs (AMD EPYC, Intel Xeon)."]}